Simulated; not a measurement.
{"formula": "C14H24O2", "space_group": "P2_1", "property": "relaxed structure and formation energy", "method": {"name": "r²SCAN+rVV10", "program": "dft", "known_error": "On molecular and organic crystals with hydrogen in our tests, none with a Hubbard U, it put 14 formation energies 0.1 eV per atom below their measured enthalpies, and made volumes 5% too small, on average. Its competing phases and elements may have used any of our builds. Put on one zero, their energies agreed within 0.13 meV per atom in nine of ten, but about one magnetic run in fifty ended in another state."}, "notes": ["The hull is built from a list of measured and predicted phases of these elements, in the same method. Most of those were relaxed by a learned potential and then loosely by DFT, which in a few left the potential's cell as it was.", "The formation energy leaves out zero-point energy, which matters with so much hydrogen.", "The cohesive energy is relative to free atoms, and not to free molecules.", "An organic compound can lie far above the hull and still keep, since its bonds change only over high barriers.", "The groups are judged by their atoms' distances, and leave out bonds to metals.", "A label such as C1 counts that element's sites, in the structure's order.", "The formation energy is relative to graphite, H₂ molecules and O₂ molecules.", "Our list of phases has no other structure of this formula, so none was compared.", "In a crystal of molecules, the gap in r²SCAN+rVV10 was typically 35 to 45% narrower than by G₀W₀ in our tests."], "values": {"formation_energy_eV_per_atom": -0.24, "energy_above_hull_meV_per_atom": 81, "cohesive_energy_eV_per_atom": 4.48, "band_gap_eV": 4.24, "gap_is_direct": false, "least_direct_gap_eV": 4.26, "density_g_per_cm3": 1.27, "volume_Å3_per_atom": 7.36, "magnetic_order": "none", "covalent_groups_of_non_metals_per_formula_unit": {"C14H24O2": 1}, "dimensions_of_bonding": 0, "is_polar": true, "nearest_neighbours_Å": {"H–O": 0.97, "C–H": 1.09, "C–O": 1.22, "C–C": 1.5}, "neighbours": {"C1": "1 O at 1.22 Å and 2 C at 1.50 Å", "C2, C3 and C4": "3 H at 1.09 to 1.10 Å and 1 C at 1.50 to 1.54 Å", "C5, C7, C11, C12, C13 and C14": "2 H at 1.09 to 1.10 Å (106 to 107° apart) and 2 C at 1.52 to 1.54 Å (C–C–C 109 to 114°)", "C6 and C8": "1 H at 1.09 to 1.10 Å and 3 C at 1.50 to 1.56 Å", "C9": "4 C (3 at 1.54 and 1 at 1.56 Å)", "C10": "1 O at 1.43 Å and 3 C (2 at 1.53 and 1 at 1.55 Å)", "H1, H2, H3, H4, H5, H6, H7, H8, H9, H10, H11, H12, H13, H14, H15, H16, H18, H19, H20, H21, H22, H23 and H24": "1 C at 1.09 to 1.10 Å", "H17": "1 O at 0.97 Å, facing 1 O at 1.86 Å (O–H···O 164°)", "O1": "1 C at 1.22 Å", "O2": "1 H at 0.97 Å and 1 C at 1.43 Å"}, "lowest_mixture_of_other_formulas": [{"formula": "CH4", "space_group": "I-43m", "share_of_atoms": 0.625, "formation_energy_eV_per_atom": -0.258, "structure_is_from": "the Materials Project"}, {"formula": "C", "share_of_atoms": 0.225}, {"formula": "H2O", "space_group": "R-3", "share_of_atoms": 0.15, "formation_energy_eV_per_atom": -1.067, "structure_is_from": "the Materials Project"}], "energy_above_that_mixture_meV_per_atom": 81}, "structure": {"cell": {"a": 6.375, "b": 9.181, "c": 10.154, "beta": 97.7}, "sites": [["C", "2a", 0.0507, 0, 0.0946], ["C", "2a", 0.1197, 0.9483, 0.2335], ["C", "2a", 0.1825, 0.7548, 0.6126], ["C", "2a", 0.1869, 0.108, 0.6439], ["C", "2a", 0.1838, 0.899, 0.8908], ["C", "2a", 0.2186, 0.0107, 0.0041], ["C", "2a", 0.2241, 0.1648, 0.9466], ["C", "2a", 0.3654, 0.9111, 0.8072], ["C", "2a", 0.3785, 0.0649, 0.7445], ["C", "2a", 0.3804, 0.781, 0.712], ["C", "2a", 0.3997, 0.1764, 0.8592], ["C", "2a", 0.4061, 0.4481, 0.4223], ["C", "2a", 0.4198, 0.5711, 0.3227], ["C", "2a", 0.4218, 0.3008, 0.3561], ["H", "2a", -0.0119, 0.9454, 0.2917], ["H", "2a", 0.0295, 0.9188, 0.8319], ["H", "2a", 0.0362, 0.087, 0.6801], ["H", "2a", 0.0412, 0.7483, 0.6625], ["H", "2a", 0.0692, 0.1885, 0.8903], ["H", "2a", 0.1556, 0.8393, 0.5368], ["H", "2a", 0.1905, 0.84, 0.2299], ["H", "2a", 0.1943, 0.2249, 0.6239], ["H", "2a", 0.179, 0.7894, 0.9324], ["H", "2a", 0.183, 0.0526, 0.5488], ["H", "2a", 0.1999, 0.6512, 0.5627], ["H", "2a", 0.2473, 0.0193, 0.279], ["H", "2a", 0.2506, 0.2443, 0.0272], ["H", "2a", 0.2557, 0.4541, 0.4629], ["H", "2a", 0.2837, 0.5629, 0.2442], ["H", "2a", 0.2866, 0.2883, 0.2778], ["H", "2a", 0.304, 0.6187, 0.8296], ["H", "2a", 0.3718, 0.9885, 0.0628], ["H", "2a", 0.4027, 0.2868, 0.8178], ["H", "2a", 0.4091, 0.6776, 0.3701], ["H", "2a", 0.4128, 0.2116, 0.4265], ["H", "2a", 0.4482, 0.6589, 0.0786], ["H", "2a", 0.4704, 0.9595, 0.4921], ["H", "2a", 0.5117, 0.9019, 0.8778], ["O", "2a", 0.1328, 0.5347, 0.9437], ["O", "2a", 0.4253, 0.6504, 0.7881]], "relaxed_in": "r²SCAN+rVV10", "before_relaxation": {"source": "a measured one from the Crystallography Open Database", "space_group": "P2_1", "cell": {"a": 6.492, "b": 9.406, "c": 10.364, "beta": 97.29}, "sites": [["C", "2a", 0.0607, 0, 0.0919], ["C", "2a", 0.1262, 0.9422, 0.2248], ["C", "2a", 0.1816, 0.7543, 0.6205], ["C", "2a", 0.1859, 0.1, 0.6488], ["C", "2a", 0.1895, 0.8993, 0.8927], ["C", "2a", 0.2245, 0.0102, 0.002], ["C", "2a", 0.2305, 0.1596, 0.9442], ["C", "2a", 0.3653, 0.9095, 0.8078], ["C", "2a", 0.3776, 0.0596, 0.7452], ["C", "2a", 0.3777, 0.7818, 0.7154], ["C", "2a", 0.4014, 0.1688, 0.8558], ["C", "2a", 0.4174, 0.4427, 0.4209], ["C", "2a", 0.4271, 0.5638, 0.3243], ["C", "2a", 0.4296, 0.2992, 0.3546], ["H", "2a", 0.0094, 0.9415, 0.2732], ["H", "2a", 0.0572, 0.9163, 0.8402], ["H", "2a", 0.0619, 0.0757, 0.6854], ["H", "2a", 0.0633, 0.7518, 0.6674], ["H", "2a", 0.0973, 0.1814, 0.8945], ["H", "2a", 0.1643, 0.829, 0.557], ["H", "2a", 0.177, 0.8469, 0.2181], ["H", "2a", 0.1873, 0.2003, 0.6321], ["H", "2a", 0.1867, 0.8047, 0.9298], ["H", "2a", 0.189, 0.049, 0.5688], ["H", "2a", 0.1942, 0.6648, 0.5776], ["H", "2a", 0.2341, 0.0008, 0.2688], ["H", "2a", 0.2565, 0.2288, 0.0137], ["H", "2a", 0.2886, 0.4487, 0.4589], ["H", "2a", 0.3053, 0.5596, 0.2597], ["H", "2a", 0.3066, 0.2869, 0.2919], ["H", "2a", 0.322, 0.6266, 0.829], ["H", "2a", 0.3596, 0.9913, 0.0527], ["H", "2a", 0.4008, 0.2635, 0.8186], ["H", "2a", 0.4234, 0.6536, 0.37], ["H", "2a", 0.4295, 0.2248, 0.4194], ["H", "2a", 0.4652, 0.6548, 0.0921], ["H", "2a", 0.4684, 0.9515, 0.5095], ["H", "2a", 0.4924, 0.9027, 0.8695], ["O", "2a", 0.1177, 0.5392, 0.9412], ["O", "2a", 0.4229, 0.6552, 0.7913]]}}, "measured": ["Measured at 180 K: a = 6.492 Å, b = 9.406 Å, c = 10.364 Å and β = 97.29° (Tebbaa et al., Acta Crystallographica E, 2011; COD 2229375). The relaxed volume is 6.2% smaller. In the measured cell, the relaxed fractional coordinates put every atom but H within 0.12 Å of its measured place, and every H within 0.26 Å. A measured place of H is often rough, above all where it was found with X-rays, which hardly see H and put it too near the atom that it is bonded to."], "notes_on_the_results": {"notes": ["DFT reaches this structure both by itself and after a learned potential has taken the relaxation's first steps. No distortion of lower symmetry was looked for, except any that an order of spins or orbitals brings, so the crystal may be unstable against one.", "Its volume ends 6% smaller than in the measured structure from which it began. The calculation leaves out thermal and zero-point expansion.", "The strongest bonds, judged by their lengths, form separate C₁₄H₂₄O₂ groups, and the shortest contact between those is H–O at 1.86 Å. Between atoms other than H it is O–O at 2.81 Å.", "No moments survive from a start with parallel spins.", "The band gap is indirect, from a point near k = (0.3, 0, 0) to the zone-boundary point k = (0.5, 0, −0.5). The least direct gap lies at the zone-boundary point k = (0.5, 0, 0). Here k is in the reciprocal axes of the conventional cell."]}, "run_times": {"relaxation_and_ground_state": ["The learned potential PET-MAD, first guess at the structure, which DFT may not use (80 atoms): 29 s on 4 vCPUs (Intel Xeon).", "r²SCAN+rVV10 single point, 2 runs (80 atoms, 16 k-points, spin-polarised): 19 s each on 16 vCPUs (Intel Xeon).", "r²SCAN+rVV10 relaxation, 3 runs (80 atoms): from 25 s (60 k-points, 2 steps) to 51 s (16 k-points, 13 steps) on 16 vCPUs (Intel Xeon), summing to 1.8 min.", "r²SCAN+rVV10 single point with band energies, 2 runs (80 atoms, 16 k-points): 25 s (bands at 30 k-points) and 42 s (bands at 70 k-points) on 16 vCPUs (Intel Xeon).", "Together these used 59 vCPU-minutes."]}}